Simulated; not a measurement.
{"step": "HCN* → CH* + N*", "face": "tetragonal WSi₂(112)", "about": "Part of a network of reactions for the thermal atomic layer deposition of WSi2 on itself. The slab was cut from the crystal at rev-vdW-DF2's lattice (a = 3.226, c = 7.858 Å), and is 8.4 Å thick, with its lowest 57% of atoms held and Si outermost. In rev-vdW-DF2 it had the lowest surface energy of 19 endings of 9 low-index faces that aren't polar, each in its smallest cell, at chemical potentials midway between those of the film's equilibria with its two neighbouring solids. In rev-vdW-DF2's tests of this slab with Cl, CO and an adatom, a finer k-mesh than the energies' moved an energy of adsorption by up to 0.005 eV (0.3%), a wider cell (where the site was the same) by 0.04 eV (2.4%), and more held layers by 0.09 eV (5.5%), where the percentages are of those energies' mean size. Its outer atoms shift off their symmetric places, in patterns that lie within 0.02 eV a cell of one another. The film is taken to be this form of the crystal, though it may grow in another, or be amorphous.", "method": "Plane-wave PAW DFT in our DFT code. rev-vdW-DF2 made the structures and vibrations, from starts that learned potentials proposed, and r²SCAN+rVV10, optB88-vdW and RPBE are single points on those structures. optB88-vdW is close kin to rev-vdW-DF2, so their agreement shows little, and RPBE has no dispersion, so it binds large fragments too weakly. A star marks what is adsorbed. Each fragment is alone in its cell on a clean face, where a film that grows is crowded and rough. Energies are electronic, with no zero-point energy unless they say so. The slab is W24Si60, with its lowest 48 atoms held, in a cell of 1.24 nm² by 22.5 Å, with a dipole correction. Its k-mesh is 2×2 shifted for structures and 3×3 for energies, which are extrapolated from a Gaussian smearing of 0.2 eV. Each energy had a search for lower electronic states. rev-vdW-DF2's also tested for a magnet, and the other methods have spin only where it found one. Wavenumbers are with the slab held still, so by the reduced mass the stretch of a bond to one of its atoms is too low, by up to about half where that atom is much the lighter. Reactants and products are each at their lowest found, and apart, from runs that aren't among those timed here. Free molecules and solids were relaxed in rev-vdW-DF2 too, in cells and meshes of their own, and each method has one cutoff for them and the slab. Atoms count as bonded within 1.22 times the sum of their covalent radii plus 0.1 Å, and hollows of different stacking aren't told apart.", "search": "The learned potential PET-MAD began 18 scans and 40 guesses with the bonds half made, and refined the lowest, which it also tried at 24 other places. Another learned potential climbed from 32 copies of the lowest tops. DFT tried 2 of the lowest paths, and a lower one may exist. Moves between sites and conformers are taken to be faster than the step. One calculator jumped between all these structures, which is the likely cause of any warning on its trajectory's energy.", "known_errors": ["Against 15 barriers of small molecules on Ru, Rh, Ir and NiAl, derived from measurements (three are those of functionals that match molecular beams, one of them RPBE), the mean absolute error was 0.41 eV (46% of the mean size) in rev-vdW-DF2, 0.50 (55%) in r²SCAN+rVV10, 0.35 (39%) in optB88-vdW and 0.16 (18%) in RPBE. On average rev-vdW-DF2 put the 7 from the gas 0.56 eV (77%) too low, the 5 splittings on the surface 0.29 eV (31%) too low and the 3 recombinations 0.28 eV (22%) too high. In rev-vdW-DF2, 29 differences between them of over 0.2 eV (0.87 on average) were 58% off, and 86% had the right sign. So rev-vdW-DF2 missed our pass mark (0.2 eV and 25%, with differences under 50% off and 85% right in sign). RPBE met it. Trends between faces are barely tested. No measured case had a halogen, a precursor or a large ligand, or was on Mo or a silicide.", "A random 162 steps were searched again on PET-MAD alone, about three times as hard and from another seed. In rev-vdW-DF2 its top was over 0.1 eV lower (about 14% of a typical barrier) in 24, and that much higher in 11. Only 10 of the lower ones were converged saddles that lead to the products, and those were at most 0.5 eV lower.", "As a test of the program alone, VASP made r²SCAN+rVV10 single points on the same structures for 1099 steps of smaller fragments without spin. Its barriers differed from our DFT code's by a mean 0.004 eV (0.6% of their mean size), and by at most 0.03."], "outcome": "The top is a saddle that was converged on DFT's forces, with a negative curvature along its mode. DFT relaxations from its two sides gave the structures before and after it. Those could stop at 0.05 eV/Å, so either may be a shelf and no true minimum.", "top_above_the_reactants_eV": {"rev-vdW-DF2": 0.95, "r²SCAN+rVV10": 0.99, "optB88-vdW": 0.91, "RPBE": 0.95, "range": "0.08 eV, 8% of their mean size (0.08 eV without RPBE)"}, "top_above_the_free_molecule_eV": {"rev-vdW-DF2": -0.65, "r²SCAN+rVV10": -0.79, "optB88-vdW": -0.62, "RPBE": 0.13, "range": "0.92 eV, 168% of their mean size (0.17 eV without RPBE)", "signs": "differ, but only by RPBE's"}, "reaction_energy_eV": {"rev-vdW-DF2": -0.98, "r²SCAN+rVV10": -1.05, "optB88-vdW": -1.05, "RPBE": -0.98, "range": "0.07 eV, 7% of their mean size (0.07 eV without RPBE)", "signs": "agree"}, "rates": {"about": "By transition-state theory, at kT/h over the highest in free energy of the top and the two sides, with no tunnelling, diffusion or count of equivalent paths. Where two fragments meet, a constant is per site, and is to be multiplied by both coverages. The adsorbate's atoms vibrate harmonically on a rigid slab, with imaginary modes and those under 50 cm⁻¹ raised to that, which understates the entropy of what is loosely bound.", "°C": [200, 300, 400], "forward": {"rev-vdW-DF2_zero_point_change_to_the_top_eV": -0.07, "rev-vdW-DF2_prefactor_over_the_top_at_300_°C_per_s": "1.1e+13", "log10_rate_constant_per_s": {"rev-vdW-DF2": [3.6, 5.3, 6.5], "r²SCAN+rVV10": [3.2, 5.0, 6.2], "optB88-vdW": [4.0, 5.7, 6.8], "RPBE": [3.6, 5.3, 6.5], "range": [0.8, 0.7, 0.6], "range_without_RPBE": [0.8, 0.7, 0.6]}}, "backward": {"rev-vdW-DF2_zero_point_change_to_the_top_eV": -0.04, "rev-vdW-DF2_prefactor_over_the_top_at_300_°C_per_s": "1.0e+13", "log10_rate_constant_per_s": {"rev-vdW-DF2": [-7.2, -3.6, -1.1], "r²SCAN+rVV10": [-8.2, -4.5, -1.8], "optB88-vdW": [-7.5, -3.8, -1.3], "RPBE": [-7.1, -3.5, -1.0], "range": [1.1, 1.0, 0.8], "range_without_RPBE": [1.0, 0.9, 0.7]}}, "from_the_gas": {"about": "Of an ideal gas that is trapped at every collision, and then either leaves or takes this step, on 15 sites a nm².", "collisions_per_site_and_s_at_10_Pa": [16000.0, 14000.0, 13000.0], "log10_chance_per_collision": {"rev-vdW-DF2": [0.0, 0.0, -0.1], "r²SCAN+rVV10": [0.0, 0.0, 0.0], "optB88-vdW": [0.0, 0.0, -0.1], "RPBE": [-5.7, -5.4, -5.2], "range": [5.7, 5.4, 5.2], "range_without_RPBE": [0.0, 0.0, 0.1]}}}, "in_rev-vdW-DF2": {"apart": {"HCN*": "C to 1 Si and 1 W; N to 2 Si and 1 W", "CH*": "C to 2 Si and 1 W", "N*": "N to 2 Si and 1 W"}, "along_the_path": {"before": {"eV_against_the_top_on_the_structures_mesh": -0.94, "parting_C1–N3_Å": 1.44, "bonded": "C to 1 Si and 1 W; N to 2 Si and 1 W"}, "top": {"eV_against_the_top_on_the_structures_mesh": 0.0, "parting_C1–N3_Å": 2.12, "bonded": "C to 1 Si and 1 W; N to 2 Si and 1 W"}, "after": {"eV_against_the_top_on_the_structures_mesh": -0.7, "parting_C1–N3_Å": 3.51, "bonded": "C to 3 Si and 1 W; N to 2 Si and 1 W"}}, "at_the_top": {"bonds_to_the_slab_Å": {"C1–Si(s)": [1.8], "C1–W(s)": [2.12], "N3–Si(s)": [1.76, 1.8], "N3–W(s)": [2.26]}, "own_bonds_Å": {"C1–H2": 1.09}, "bader_charge_e": -2.75, "bader_charges_e": {"C1": -1.05, "H2": 0.09, "N3": -1.78}, "work_function_eV": {"clean": 4.63, "with_it": 4.52}, "d_band_centre_of_the_bonded_atoms_when_clean_eV": -0.31, "largest_move_of_a_slab_atom_Å": 0.67, "wavenumbers_cm-1": "301i 319 407 468 619 649 686 857 3113", "structure_Å": "C1 0.00 0.00 0.78; H2 0.55 -0.05 1.71; N3 0.46 2.06 0.51; W(s) 0.50 0.59 -1.20; Si(s) -1.51 -0.64 0.04; Si(s) -0.49 3.20 -0.43; Si(s) 2.21 2.17 0.09"}}, "notes": ["No barrier was sought between the gas and its adsorbed state."], "doubts": ["Some of these results are doubtful; see the notes after them."], "notes_on_the_results": {"doubts": ["HCN* moves distant atoms of the slab by up to 0.54 Å, so its energy may include a change of the face itself.", "CH* moves distant atoms of the slab by up to 0.43 Å, so its energy may include a change of the face itself.", "The top moves distant atoms of the slab by up to 0.51 Å, so its energy may include a change of the face itself."]}, "run_times": ["a search for a fragment's poses with the learned potential PET-MAD (87 atoms): 136 s on 16 vCPUs (AMD EPYC).", "a search for a step's saddles with the learned potential PET-MAD (87 atoms): 452 s on 16 vCPUs (Intel Xeon).", "rev-vdW-DF2 search for a saddle and its ends in our DFT code, with the learned potential PET-MAD choosing the steps (87 atoms): 483 s on 16 vCPUs (Intel Xeon).", "rev-vdW-DF2 relaxation of a slab in our DFT code (84 atoms): 26 s on 16 vCPUs (AMD EPYC).", "rev-vdW-DF2 single point on a slab in our DFT code, with a search for lower electronic states, 3 runs (84 to 87 atoms): 18 to 300 s each on 16 vCPUs (AMD EPYC).", "r²SCAN+rVV10 single point on a slab in our DFT code, with a search for lower electronic states, 2 runs (84 to 87 atoms): 68 to 112 s each on 16 vCPUs (AMD EPYC).", "optB88-vdW single point on a slab in our DFT code, with a search for lower electronic states, 2 runs (84 to 87 atoms): 23 to 53 s each on 16 vCPUs (AMD EPYC, Intel Xeon).", "RPBE single point on a slab in our DFT code, with a search for lower electronic states, 2 runs (84 to 87 atoms): 18 to 23 s each on 16 vCPUs (AMD EPYC).", "searches for saddles and their ends with a learned potential, and not DFT (87 atoms): 28 s on one shared H100.", "rev-vdW-DF2 force constants of an adsorbate by finite differences in our DFT code (87 atoms): 181 s on 16 vCPUs (AMD EPYC)."]}